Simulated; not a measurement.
{"formula": "LaRh2Bi2", "space_group": "P4/nmm", "property": "orbital make-up of the electronic states", "method": {"name": "r²SCAN, with Löwdin's projections of the states", "program": "our DFT code", "known_error": "In our tests on 61 crystals, our DFT code and VASP agreed within 0.05 eV on a centre and 1 point on a share nine times in ten, but another choice of orbitals often changes a share by 10 to 60% of itself, and typically moves a centre by 0.1 eV, or by 0.3 for an early metal's d and 0.7 for a metal's p."}, "notes": ["Our DFT code projects the states on free atoms' orbitals, made orthogonal by Löwdin's method, and our own script averages over energy, so counts and shares are approximate.", "A shell's centre is the mean energy of the middle 80% of its filled states, over all its element's atoms, and its marks are the means around their 10% and 90% points. Its count includes its share of the bonds, so a formally empty shell has one too.", "Energies are from the Fermi level, and states are counted down to −12 eV, or −17 for La 5d, Bi 6s and Bi 6p. A shell may have gaps between its marks, so its centre is a mean and needn't be a level. Weight in a distant band can pull a mark far out, and the centre too.", "Densities of states are of both spins, and are converged to about 5%, except beside narrow peaks and in dips. Those at the Fermi level are averaged over about 0.1 eV, so beside a steep edge they take in its tail.", "The rest of the states lies in shells that aren't named, such as most elements' outer s, or in no orbital, as between the atoms. Most metals' empty p shells aren't projected on, so their neighbours' counts and shares take in part of that weight.", "The d shell of La is wide enough to take in part of the neighbours' states, so its weight in the filled states and at the Fermi level can be too high.", "The f shell of La is empty in the free atom, so its count is mixed in from other states, and its weight in the filled states and at the Fermi level depends much on the projection.", "These states are calculated without spin–orbit coupling, which would split Bi 6p.", "The remaining notes are on the crystal's structure and ground state.", "The magnetic orders were compared without spin–orbit coupling, which is strong on Rh, and can change which is lowest."], "caution": "The crystal's structure or ground state is in some doubt; see the notes after the results.", "values": {"filled_shells": {"La 5d": {"electrons_per_atom": 2.0, "centre_eV": -2.21, "lower_mark_eV": null, "upper_mark_eV": -0.3}, "La 4f": {"electrons_per_atom": 0.2, "centre_eV": -1.57, "lower_mark_eV": -4.0, "upper_mark_eV": -0.2}, "Rh 4d": {"electrons_per_atom": 8.5, "centre_eV": -2.37, "lower_mark_eV": -4.1, "upper_mark_eV": -1.0}, "Bi 6s": {"electrons_per_atom": 1.6, "centre_eV": -11.54, "lower_mark_eV": -12.5, "upper_mark_eV": -7.3}, "Bi 6p": {"electrons_per_atom": 3.2, "centre_eV": -3.56, "lower_mark_eV": -5.3, "upper_mark_eV": -0.8}}, "states_at_the_fermi_level_per_eV_per_atom": 0.58, "mean_states_per_eV_per_atom_in_ranges_from_the_fermi_level": {"−1.5 to 0 eV": 0.73, "−0.3 to 0 eV": 0.58, "0 to 0.3 eV": 0.65, "0 to 1.5 eV": 0.51}, "shares_at_the_fermi_level_percent": {"Rh 4d": 41, "Bi 6p": 24, "La 5d": 22, "La 4f": 4, "Bi 6s": 3, "the rest": 6}, "states_at_the_fermi_level_per_eV_per_atom_of_its_element": {"La 5d": 0.64, "La 4f": 0.12, "Rh 4d": 0.6, "Bi 6s": 0.045, "Bi 6p": 0.34}}, "structure": {"origin_choice": 2, "cell": {"a": 4.683, "c": 10.774}, "sites": [["La", "2c", 0.25, 0.25, 0.2395], ["Rh", "2a", 0.75, 0.25, 0], ["Rh", "2c", 0.25, 0.25, 0.6267], ["Bi", "2b", 0.75, 0.25, 0.5], ["Bi", "2c", 0.25, 0.25, 0.8703]], "relaxed_in": "r²SCAN", "starting_structure": "a guess, made by putting other elements into another crystal's structure, and relaxing or resizing it with learned potentials"}, "ground_state": {"method": "r²SCAN", "program": "our DFT code", "energy_above_hull_meV_per_atom": 26, "magnetic_order": "ferromagnetic", "kind_of_order_is_decided_in_this_method": false}, "notes_on_the_results": {"notes": ["Part of La 5d lies far down, among the s bands, which pull its lower mark down to −7.2 eV, so that isn't given as a value.", "Within 1.5 eV of the Fermi level the density of states, per eV and atom and averaged over about 0.1 eV, is highest (1.05) at −1.45 eV. It stays above half of that from −2.93 to +0.42 eV, which reaches beyond those 1.5 eV. Within 1.5 eV of the Fermi level it is lowest (0.39) at +0.60 eV.", "The remaining notes are on the crystal's structure and ground state.", "Another structure of this formula, one from Alexandria in space group P2_1/m, lies 12 meV per atom below the crystal.", "The magnetic order is undecided, since the lowest states are too close to rank with confidence. DFT often gives a metal weak moments that the real one lacks, so this one's may not be real."]}, "run_times": {"this_property": ["Our DFT code, r²SCAN single point with density of states (10 atoms, 256 k-points, 1,176-point k-mesh for the density of states, spin-polarised): 58 s on 16 vCPUs (AMD EPYC)."]}}